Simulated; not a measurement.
{"formula": "CrTiV2O6", "space_group": "R3", "property": "Bader charges", "method": {"name": "r²SCAN+U (U = 1 eV on Cr, 1.4 eV on Ti and 1 eV on V), with Bader's analysis of the density", "program": "our DFT code", "known_error": "In our tests on over 100 crystals, our DFT code's and VASP's mean charges of an element differed by 0.01 e in the median, and by about 0.3 e at most, in perchlorates, where our DFT code's match a calculation with all the electrons."}, "notes": ["Sites are numbered by element in the order of the structure's list, and are given only where an element's atoms differ by 0.05 e or more.", "A Bader charge is not an oxidation state: in a salt it's usually smaller, and in an alloy it also counts how the atoms share the space.", "Our own script averages the atoms' charges, and gives any maximum of the density on a bond between two like atoms of a non-metal or metalloid to those atoms.", "The remaining notes are on the crystal's structure and ground state.", "In our tests on oxides, the gap in r²SCAN with a U missed measured ones by 0.5 eV on average, and was about as often too wide as too narrow.", "r²SCAN+U can choose the wrong magnetic order, or give one to a crystal that really has none."], "structure": {"cell": {"a": 5.036, "c": 13.861}, "sites": [["Cr", "3a", 0, 0, 0], ["Ti", "3a", 0, 0, 0.4971], ["V", "3a", 0, 0, 0.1991], ["V", "3a", 0, 0, 0.6944], ["O", "9b", 0.0094, 0.6924, 0.5951], ["O", "9b", 0.0195, 0.3731, 0.7651]], "relaxed_in": "r²SCAN+U (U = 1 eV on Cr, 1.4 eV on Ti and 1 eV on V)", "starting_structure": "a calculated one from the Alexandria database"}, "values": {"mean_charges_e": {"Cr": 1.84, "Ti": 2.31, "V": 1.8, "O": -1.29}, "charges_of_unlike_sites_e": {"V1": 1.93, "V2": 1.68}, "mean_basin_volumes_Å3": {"Cr": 7.8, "Ti": 7.0, "V": 8.4, "O": 11.6}}, "ground_state": {"method": "r²SCAN+U", "program": "our DFT code", "energy_above_hull_meV_per_atom": 14, "magnetic_order": "antiferromagnetic"}, "notes_on_the_results": {"notes": ["The remaining notes are on the crystal's structure and ground state.", "The crystal's relaxation began in space group P1 with 10 atoms in the primitive cell, and ended within 0.03 Å of the higher symmetry of space group R3.", "Another structure of this formula, one from our own calculations in space group R3 too but with its atoms arranged differently, lies 12 meV per atom below the crystal."]}, "run_times": {"this_property": ["Our DFT code, r²SCAN+U single point with Bader charges (20 atoms, 242 k-points, spin-polarised): 29 s on 16 vCPUs (AMD EPYC)."]}}